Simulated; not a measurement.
{"formula": "ScMg2SnC", "space_group": "P4/mmm", "property": "plasma frequency and Fermi velocity", "method": {"name": "r²SCAN", "program": "The DFT code and BoltzTraP2 26.3.1", "known_error": "In our tests on 28 metals, its plasma frequencies missed the measured ones by 13% in the median and were mostly too high, most of all in the magnets Fe and FeSn, at 1.7 and 2.6 times the measured."}, "notes": ["BoltzTraP2 interpolated the bands from 224 irreducible k-points. The sums over the Fermi surface are at 300 K, without spin–orbit coupling. The plasma frequency is Drude's, unscreened. All electrons are taken to have one mean free path λ, which isn't calculated. Correlations that make electrons heavier are left out."], "structure": {"cell": {"a": 4.428, "c": 4.535}, "sites": [["Sc", "1a", 0, 0, 0], ["Mg", "2e", 0, 0.5, 0.5], ["Sn", "1c", 0.5, 0.5, 0], ["C", "1b", 0, 0, 0.5]], "relaxed_in": "r²SCAN", "starting_structure": "a calculated one from the Alexandria database"}, "values": {"plasma_frequency_eV": 4.56, "rms_fermi_velocity_1e5_m_per_s": 5.58, "resistivity_times_mean_free_path_1e-16_ohm_m2": 13.9, "lowest_plasma_frequency_eV": 3.95, "highest_plasma_frequency_eV": 5.57, "resistivity_times_mean_free_path_along_best_axis_1e-16_ohm_m2": 9.63, "resistivity_times_mean_free_path_along_worst_axis_1e-16_ohm_m2": 17.9}, "ground_state": {"method": "r²SCAN", "program": "dft", "energy_above_hull_meV_per_atom": 98, "magnetic_order": "none"}, "notes_on_the_results": {"notes": ["The plasma frequency is 3.95 eV in the ab plane and 5.57 along c, with a root mean square of 4.56. On their own k-mesh, these sums have 0.45 states per eV and atom at the Fermi level.", "The resistivity times λ is 17.9 × 10⁻¹⁶ Ω m² in the ab plane and 9.63 along c, with a harmonic mean of 13.9."]}, "run_times": {"this_property": ["r²SCAN single point with band energies, 3 runs (5 atoms, 490 k-points): from 16 s (bands at 320 k-points) to 22 s (bands at 224 k-points) on 4 vCPUs (Intel Xeon), summing to 56 s.", "BoltzTraP2, band interpolation and Boltzmann transport, 2 runs (5 atoms, 4 bands): 8 s (90 irreducible k-points) and 8 s (224 irreducible k-points) on 4 vCPUs (AMD EPYC).", "Together these used 4.8 vCPU-minutes."]}}